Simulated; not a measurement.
{"step": "SiI2* → SiI* + I*", "face": "NiSi(111)", "about": "Part of a network of reactions for the thermal atomic layer deposition of NiSi on itself. The slab was cut from the crystal at rev-vdW-DF2's lattice (a = 5.156, b = 3.364, c = 5.600 Å), and is 8.2 Å thick, with its lowest 57% of atoms held and Ni and Si outermost. In rev-vdW-DF2 it had the lowest surface energy, by only 1 to 3%, of 39 endings of 9 low-index faces that aren't polar, each in its smallest cell, at chemical potentials midway between those of the film's equilibria with its two neighbouring solids. In rev-vdW-DF2's tests of this slab with Cl, CO and an adatom, a finer k-mesh than the energies' moved an energy of adsorption by up to 0.01 eV (0.8%), a wider cell (where the site was the same) by 0.009 eV (0.7%), and more held layers by 0.03 eV (2.3%), where the percentages are of those energies' mean size.", "method": "Plane-wave PAW DFT in our DFT code. rev-vdW-DF2 made the structures and vibrations, from starts that learned potentials proposed, and r²SCAN+rVV10, optB88-vdW and RPBE are single points on those structures. optB88-vdW is close kin to rev-vdW-DF2, so their agreement shows little, and RPBE has no dispersion, so it binds large fragments too weakly. A star marks what is adsorbed. Each fragment is alone in its cell on a clean face, where a film that grows is crowded and rough. Energies are electronic, with no zero-point energy unless they say so. The slab is Ni42Si48, with its lowest 51 atoms held, in a cell of 1.16 nm² by 25 Å, with a dipole correction. Its k-mesh is 2×2 shifted for structures and 3×3 shifted for energies, which are extrapolated from a Gaussian smearing of 0.2 eV. Each energy had a search for lower electronic states. rev-vdW-DF2's also tested for a magnet, and the other methods have spin only where it found one. Wavenumbers are with the slab held still, so by the reduced mass the stretch of a bond to one of its atoms is too low, by up to about half where that atom is much the lighter. Reactants and products are each at their lowest found, and apart, from runs that aren't among those timed here. Free molecules and solids were relaxed in rev-vdW-DF2 too, in cells and meshes of their own, and each method has one cutoff for them and the slab. Atoms count as bonded within 1.22 times the sum of their covalent radii plus 0.1 Å, and hollows of different stacking aren't told apart.", "search": "The learned potential PET-MAD began 18 scans and 40 guesses with the bonds half made, and refined the lowest, which it also tried at 24 other places. Another learned potential climbed from 32 copies of the lowest tops. DFT tried 2 of the lowest paths, and a lower one may exist. Moves between sites and conformers are taken to be faster than the step. One calculator jumped between all these structures, which is the likely cause of any warning on its trajectory's energy.", "known_errors": ["Against 15 barriers of small molecules on Ru, Rh, Ir and NiAl, derived from measurements (three are those of functionals that match molecular beams, one of them RPBE), the mean absolute error was 0.41 eV (46% of the mean size) in rev-vdW-DF2, 0.50 (55%) in r²SCAN+rVV10, 0.35 (39%) in optB88-vdW and 0.16 (18%) in RPBE. On average rev-vdW-DF2 put the 7 from the gas 0.56 eV (77%) too low, the 5 splittings on the surface 0.29 eV (31%) too low and the 3 recombinations 0.28 eV (22%) too high. In rev-vdW-DF2, 29 differences between them of over 0.2 eV (0.87 on average) were 58% off, and 86% had the right sign. So rev-vdW-DF2 missed our pass mark (0.2 eV and 25%, with differences under 50% off and 85% right in sign). RPBE met it. Trends between faces are barely tested. No measured case had a halogen, a precursor or a large ligand, or was on Mo or a silicide.", "A random 162 steps were searched again on PET-MAD alone, about three times as hard and from another seed. In rev-vdW-DF2 its top was over 0.1 eV lower (about 14% of a typical barrier) in 24, and that much higher in 11. Only 10 of the lower ones were converged saddles that lead to the products, and those were at most 0.5 eV lower.", "As a test of the program alone, VASP made r²SCAN+rVV10 single points on the same structures for 1099 steps of smaller fragments without spin. Its barriers differed from our DFT code's by a mean 0.004 eV (0.6% of their mean size), and by at most 0.03."], "outcome": "The top is a saddle that was converged on DFT's forces, with a negative curvature along its mode. DFT relaxations from its two sides gave the structures before and after it. Those could stop at 0.05 eV/Å, so either may be a shelf and no true minimum. The I–Si distance is already 3.25 Å in the minimum before this saddle, as such a bond is stretched in the reactant too. DFT also followed that first stretch, and its top lies 0.00 eV lower in rev-vdW-DF2, though that is no converged saddle.", "top_above_the_reactants_eV": {"rev-vdW-DF2": 0.03, "r²SCAN+rVV10": 0.0, "optB88-vdW": 0.04, "RPBE": 0.02, "range": "0.04 eV, of values near zero (0.04 eV without RPBE)"}, "top_above_the_free_molecule_eV": {"rev-vdW-DF2": -2.73, "r²SCAN+rVV10": -3.33, "optB88-vdW": -2.62, "RPBE": -1.79, "range": "1.54 eV, 59% of their mean size (0.71 eV without RPBE)", "signs": "agree"}, "reaction_energy_eV": {"rev-vdW-DF2": -0.83, "r²SCAN+rVV10": -0.85, "optB88-vdW": -0.82, "RPBE": -0.93, "range": "0.11 eV, 13% of their mean size (0.03 eV without RPBE)", "signs": "agree"}, "rates": {"about": "By transition-state theory, at kT/h over the highest in free energy of the top and the two sides, with no tunnelling, diffusion or count of equivalent paths. Where two fragments meet, a constant is per site, and is to be multiplied by both coverages. The adsorbate's atoms vibrate harmonically on a rigid slab, with imaginary modes and those under 50 cm⁻¹ raised to that, which understates the entropy of what is loosely bound.", "°C": [200, 300, 400], "forward": {"rev-vdW-DF2_zero_point_change_to_the_top_eV": 0.0, "rev-vdW-DF2_prefactor_over_the_top_at_300_°C_per_s": "1.2e+12", "log10_rate_constant_per_s": {"rev-vdW-DF2": [11.8, 11.8, 11.9], "r²SCAN+rVV10": [12.0, 12.1, 12.1], "optB88-vdW": [11.6, 11.7, 11.8], "RPBE": [11.9, 11.9, 11.9], "range": [0.4, 0.4, 0.3], "range_without_RPBE": [0.4, 0.4, 0.3]}}, "backward": {"rev-vdW-DF2_zero_point_change_to_the_top_eV": 0.0, "rev-vdW-DF2_prefactor_over_the_top_at_300_°C_per_s": "1.7e+12", "log10_rate_constant_per_s": {"rev-vdW-DF2": [3.0, 4.7, 5.8], "r²SCAN+rVV10": [3.1, 4.7, 5.8], "optB88-vdW": [3.0, 4.6, 5.8], "RPBE": [2.1, 3.9, 5.1], "range": [1.0, 0.8, 0.7], "range_without_RPBE": [0.1, 0.1, 0.0]}}, "from_the_gas": {"about": "Of an ideal gas that is trapped at every collision, and then either leaves or takes this step, on 15 sites a nm².", "collisions_per_site_and_s_at_10_Pa": [4800.0, 4400.0, 4000.0], "log10_chance_per_collision": {"rev-vdW-DF2": [0.0, 0.0, 0.0], "r²SCAN+rVV10": [0.0, 0.0, 0.0], "optB88-vdW": [0.0, 0.0, 0.0], "RPBE": [0.0, 0.0, 0.0], "range": [0.0, 0.0, 0.0], "range_without_RPBE": [0.0, 0.0, 0.0]}}}, "in_rev-vdW-DF2": {"apart": {"SiI2*": "I to 1 Si; Si to 1 Ni and 3 Si", "I*": "I to 1 Si", "SiI*": "Si to 2 Ni and 3 Si"}, "along_the_path": {"before": {"eV_against_the_top_on_the_structures_mesh": -0.03, "parting_I1–Si2_Å": 3.25, "bonded": "I to 1 Si; Si to 1 Ni and 3 Si"}, "top": {"eV_against_the_top_on_the_structures_mesh": 0.0, "parting_I1–Si2_Å": 3.82, "bonded": "I to 1 Si; Si to 1 Ni and 3 Si"}, "after": {"eV_against_the_top_on_the_structures_mesh": -0.01, "parting_I1–Si2_Å": 4.01, "bonded": "I to 1 Ni and 1 Si; Si to 1 Ni and 3 Si"}}, "at_the_top": {"bonds_to_the_slab_Å": {"I1–Si(s)": [2.53], "Si2–Ni(s)": [2.23], "Si2–Si(s)": [2.35, 2.44, 2.85]}, "own_bonds_Å": {"Si2–I3": 2.48}, "bader_charge_e": -0.32, "bader_charges_e": {"I1": -0.39, "Si2": 0.51, "I3": -0.44}, "work_function_eV": {"clean": 4.92, "with_it": 4.92}, "d_band_centre_of_the_bonded_atoms_when_clean_eV": -2.02, "largest_move_of_a_slab_atom_Å": 0.88, "wavenumbers_cm-1": "4 27 35 49 82 130 187 326 390", "structure_Å": "I1 0.00 0.00 2.39; Si2 -3.09 1.75 0.97; I3 -3.42 2.06 3.41; Si(s) 0.13 0.58 -0.07; Si(s) -2.18 3.54 -0.25; Si(s) -3.17 -0.41 -0.16; Ni(s) -4.85 1.29 -0.31; Si(s) -4.94 3.52 -0.27"}}, "notes": ["No barrier was sought between the gas and its adsorbed state."], "doubts": ["Some of these results are doubtful; see the notes after them."], "notes_on_the_results": {"doubts": ["SiI2* moves an atom of the slab by 0.88 Å, so it doesn't simply lie on the face as that was cut.", "On a rigid slab the saddle has no imaginary mode, so its lowest one is left out of the rates.", "The top moves an atom of the slab by 0.88 Å, so it doesn't simply lie on the face as that was cut."]}, "run_times": ["a search for a fragment's poses with the learned potential PET-MAD (93 atoms): 407 s on 16 vCPUs (AMD EPYC).", "a search for a step's saddles with the learned potential PET-MAD (93 atoms): 841 s on 16 vCPUs (AMD EPYC).", "rev-vdW-DF2 search for a saddle and its ends in our DFT code, with the learned potential PET-MAD choosing the steps, 3 runs (93 atoms): 285 to 1,843 s each on 16 vCPUs (AMD EPYC, Intel Xeon).", "rev-vdW-DF2 relaxation of a slab in our DFT code (90 atoms): 40 s on 16 vCPUs (AMD EPYC).", "rev-vdW-DF2 single point on a slab in our DFT code, with a search for lower electronic states, 3 runs (90 to 93 atoms): 27 to 283 s each on 16 vCPUs (AMD EPYC).", "r²SCAN+rVV10 single point on a slab in our DFT code, with a search for lower electronic states, 2 runs (90 to 93 atoms): 126 to 139 s each on 16 vCPUs (AMD EPYC).", "optB88-vdW single point on a slab in our DFT code, with a search for lower electronic states, 2 runs (90 to 93 atoms): 44 to 115 s each on 16 vCPUs (AMD EPYC, Intel Xeon).", "RPBE single point on a slab in our DFT code, with a search for lower electronic states, 2 runs (90 to 93 atoms): 29 to 72 s each on 16 vCPUs (AMD EPYC, Intel Xeon).", "searches for saddles and their ends with a learned potential, and not DFT (93 atoms): 17 s on one shared H100.", "rev-vdW-DF2 force constants of an adsorbate by finite differences in our DFT code (93 atoms): 697 s on 16 vCPUs (Intel Xeon)."]}